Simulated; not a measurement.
{"formula": "NbRhIrIn", "space_group": "I-4m2", "property": "relaxed structure and formation energy", "method": {"name": "r²SCAN", "program": "dft", "known_error": "On alloys and other crystals with few anions or none in our tests, it missed measured formation enthalpies by 0.05 eV per atom and volumes by 1.5% on average. Its competing phases and elements may have used any of our builds. Put on one zero, their energies agreed within 0.13 meV per atom in nine of ten, but about one magnetic run in fifty ended in another state."}, "notes": ["A learned potential took the relaxation's first steps, and DFT finished it. No distortion of lower symmetry was looked for, except any that an order of spins or orbitals brings, so the crystal may be unstable against one.", "The values with spin–orbit coupling rest on a further run, with no atom moved. All the others leave it out.", "The hull is built from a list of measured and predicted phases of these elements, in the same method. Most of those were relaxed by a learned potential and then loosely by DFT, which in a few left the potential's cell as it was.", "In our tests the cohesive energies of 22 transition metals missed by 0.4 eV per atom on average, and a compound carries its elements' errors in proportion.", "The states at the Fermi level are averaged over about 0.1 eV.", "The formation energy is relative to bcc Nb, fcc Rh, fcc Ir and tetragonal In.", "Our list of phases has no other structure of this formula, so none was compared."], "values": {"formation_energy_eV_per_atom": -0.493, "energy_above_hull_meV_per_atom": 66, "cohesive_energy_eV_per_atom": 5.84, "band_gap_eV": 0.0, "states_at_fermi_level_per_eV_per_atom": 0.35, "unenhanced_sommerfeld_coefficient_mJ_per_K2_per_mol_of_atoms": 0.82, "density_g_per_cm3": 12.93, "volume_Å3_per_atom": 16.15, "magnetic_order": "none", "formation_energy_with_spin_orbit_eV_per_atom": -0.489, "band_gap_with_spin_orbit_eV": 0.0, "states_at_fermi_level_with_spin_orbit_per_eV_per_atom": 0.34, "dimensions_of_bonding": 3, "is_polar": false, "nearest_neighbours_Å": {"Nb–Ir": 2.8, "Nb–Rh": 2.8, "Rh–In": 2.8}, "neighbours": {"Nb": "4 Rh at 2.80 Å, 4 Ir at 2.80 Å and 4 In at 2.93 Å [cuboctahedron]", "Rh": "4 Nb at 2.80 Å, 4 In at 2.80 Å and 4 Ir at 2.93 Å [cuboctahedron]", "Ir": "4 Nb at 2.80 Å, 4 In at 2.80 Å and 4 Rh at 2.93 Å [cuboctahedron]", "In": "4 Rh at 2.80 Å, 4 Ir at 2.80 Å and 4 Nb at 2.93 Å [cuboctahedron]"}, "lowest_mixture_of_other_formulas": [{"formula": "NbIr", "space_group": "Cmcm", "share_of_atoms": 0.417, "formation_energy_eV_per_atom": -0.59}, {"formula": "Rh5In6", "space_group": "P-3m1", "share_of_atoms": 0.306, "formation_energy_eV_per_atom": -0.512, "structure_is_from": "our own calculations"}, {"formula": "NbRh4In3", "space_group": "I4/mmm", "share_of_atoms": 0.222, "formation_energy_eV_per_atom": -0.533, "structure_is_from": "Alexandria"}, {"formula": "NbIr3", "space_group": "P6_3/mmc", "share_of_atoms": 0.056, "formation_energy_eV_per_atom": -0.687, "structure_is_by_analogy": true}], "energy_above_that_mixture_meV_per_atom": 66}, "structure": {"cell": {"a": 4.15, "c": 7.499}, "sites": [["Nb", "2a", 0, 0, 0], ["Rh", "2c", 0, 0.5, 0.25], ["Ir", "2d", 0, 0.5, 0.75], ["In", "2b", 0, 0, 0.5]], "relaxed_in": "r²SCAN", "before_relaxation": {"source": "a calculated one from the Alexandria database", "space_group": "I-4m2", "cell": {"a": 4.177, "c": 7.582}, "sites": [["Nb", "2a", 0, 0, 0], ["Rh", "2c", 0, 0.5, 0.25], ["Ir", "2d", 0, 0.5, 0.75], ["In", "2b", 0, 0, 0.5]]}}, "notes_on_the_results": {"notes": ["The NbIr₃ in the mixture lies 9 meV per atom below a measured form, which is in space group Pm-3m (COD 1538111).", "No lower state came from starting with parallel or opposed spins."]}, "run_times": {"relaxation_and_ground_state": ["The learned potential PET-MAD, first guess at the structure, which DFT may not use (4 atoms): 11 s on 4 vCPUs (Intel Xeon).", "r²SCAN single point, 7 runs: from 10 s (4 atoms, 600 k-points, light settings) to 30 s (8 atoms, 300 k-points, spin-polarised, light settings) on 4 vCPUs (Intel Xeon), summing to 2.1 min.", "r²SCAN single point (8 atoms, 300 k-points, spin-polarised, light settings): 7 s on 16 vCPUs (AMD EPYC).", "r²SCAN relaxation (4 atoms, 600 k-points, 5 steps): 17 s on 4 vCPUs (Intel Xeon).", "r²SCAN relaxation (4 atoms, 3,456 k-points, 4 steps): 7 s on 16 vCPUs (AMD EPYC).", "r²SCAN single point with band energies (4 atoms, 800 k-points, bands at 301 k-points): 24 s on 4 vCPUs (Intel Xeon).", "r²SCAN single point with density of states (4 atoms, 14×14×14 k-mesh): 37 s on 4 vCPUs (Intel Xeon).", "r²SCAN+SOC single point with density of states (4 atoms, 14×14×14 k-mesh): 33 s on 16 vCPUs (Intel Xeon).", "Together these used 27 vCPU-minutes."]}}